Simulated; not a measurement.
{"material": "amorphous Sb₁₉As₉Se₇₂", "nominal_atomic_percent": {"As": 9.0, "Sb": 19.0, "Se": 72.0}, "how_its_cells_were_made": "A learned potential (a NEP) cooled 6 melts of about 100 atoms (starting temperature 1200 K) at 0.7 K/ps, under 0.3 GPa, and another, PET-MAD, annealed them. VASP, in r²SCAN+rVV10 without spin, then relaxed each glass's atoms and volume at 0 K. The melts were cooled under a load, which was chosen to bring six trial glasses near their measured densities. So fast a quench leaves more disorder than a real glass has, and the composition may really crystallise or unmix.", "cell": "Number 3 of 6. One cell's values scatter about the glass's.", "atoms_in_the_cell": {"As": 9, "Sb": 19, "Se": 72}, "structure": {"method": "A learned potential's quench, last relaxed in r²SCAN+rVV10 by our DFT code.", "cubic_cell_side_angstrom": 14.441, "positions_angstrom": {"As": [[4.07, 6.4, 4.72], [0.65, 12.25, 4.4], [1.15, 11.29, 1.35], [2.24, 5.81, 1.75], [6.63, 6.09, 13.84], [10.94, 2.86, 7.5], [7.8, 10.35, 3.29], [11.22, 0.77, 1.17], [1.37, 3.01, 10.55]], "Sb": [[13.69, 8.9, 3.79], [2.58, 11.35, 8.37], [11.48, 0.16, 4.95], [2.12, 6.34, 12.15], [5.43, 1.91, 10.86], [7.85, 10.98, 9.36], [13.37, 6.83, 0.08], [13.25, 12.46, 13.5], [11.66, 1.25, 11.97], [1.19, 3.29, 6.35], [8.38, 4.19, 9.69], [10.98, 11.29, 2.29], [10.32, 5.0, 0.03], [9.43, 7.91, 10.3], [4.28, 11.63, 4.97], [1.09, 3.0, 14.04], [3.18, 14.09, 14.15], [8.45, 7.24, 2.52], [7.85, 0.85, 6.76]], "Se": [[4.33, 7.78, 8.5], [6.51, 0.15, 12.51], [13.98, 13.13, 1.43], [9.77, 5.01, 2.62], [13.3, 3.44, 5.13], [6.73, 8.79, 5.76], [12.89, 11.3, 4.85], [0.32, 4.36, 1.74], [8.7, 3.01, 13.82], [5.11, 10.94, 11.15], [11.93, 8.58, 1.98], [5.52, 11.33, 13.4], [9.14, 9.15, 8.0], [9.89, 10.19, 4.42], [1.1, 11.12, 13.38], [8.11, 9.7, 11.62], [2.18, 1.16, 5.15], [12.78, 8.53, 12.53], [13.99, 14.43, 11.96], [6.13, 6.29, 1.73], [8.95, 1.69, 1.28], [1.83, 10.44, 5.4], [10.55, 4.73, 11.24], [0.67, 14.01, 6.09], [3.27, 12.34, 1.71], [10.88, 12.5, 8.11], [4.45, 2.84, 7.77], [1.76, 6.5, 4.09], [9.88, 12.36, 10.23], [2.57, 4.93, 9.88], [12.4, 9.55, 8.94], [9.81, 2.2, 5.31], [12.48, 7.2, 5.33], [13.96, 10.94, 10.14], [9.54, 1.37, 8.79], [8.66, 12.73, 6.27], [13.07, 1.74, 3.53], [6.58, 3.64, 7.19], [13.16, 7.36, 8.99], [9.7, 4.95, 7.59], [6.31, 3.42, 4.35], [6.1, 0.02, 9.11], [10.74, 13.55, 13.9], [4.0, 3.94, 4.25], [7.26, 6.46, 10.15], [14.12, 5.48, 12.3], [1.36, 7.76, 0.55], [7.0, 12.5, 4.45], [3.24, 4.5, 13.61], [12.3, 2.61, 14.09], [12.18, 3.38, 10.22], [9.93, 13.78, 3.09], [2.97, 1.2, 11.1], [0.38, 2.08, 8.54], [4.41, 0.48, 7.48], [2.41, 8.87, 9.23], [5.11, 7.77, 12.86], [7.57, 6.73, 5.02], [3.51, 6.1, 7.08], [2.23, 1.42, 1.33], [6.4, 1.19, 4.01], [5.47, 0.81, 0.06], [14.37, 12.67, 8.58], [4.44, 9.4, 14.38], [14.21, 6.92, 6.91], [3.29, 12.37, 10.67], [8.59, 11.08, 1.14], [11.59, 10.4, 13.2], [8.81, 7.14, 13.82], [12.44, 14.16, 8.68], [4.82, 9.18, 4.28], [5.01, 11.46, 7.45]]}}, "density": {"method": "The volume that VASP's r²SCAN+rVV10 gave after the learned potential's quench.", "known_error": "It was about 4% under the measured density in 32 chalcogenide glasses and films.", "g_per_cm3": 4.78}, "thermal_conductivity": {"method": "Calculated by the harmonic theory of Allen and Feldman, in r²SCAN+rVV10 without spin, by our plane-wave PAW DFT code. That relaxed the cell's atoms again at its volume, to 0.003 eV/Å, and found its force constants by perturbation theory, at 300 eV and Γ. They were interpolated to 4×4×4 wavevectors, with the long-ranged forces of the Born charges. A mode's diffusivity sums its couplings to the others by the heat flux, and we gave that sum's delta function a Gaussian's standard deviation of 0.34 meV, which is four spacings of the lower half of the modes. The modes have Bose–Einstein statistics, and the structure is frozen at every temperature. Anharmonicity, the long free paths of sound waves, any electrons' heat and a film's interfaces are left out.", "known_error": "It usually reads low, and it failed its check on changes. For about 35 chalcogenide glasses and films at room temperature, it gave a median of about 0.75 of the measured value, and 0.6 to 1.15 for eight in ten. Most bulk selenides read about 0.7, as did Ge₂Sb₂Te₅, the best-measured film, while one laboratory's films and two Te-rich glasses mostly read high. It followed the changes among bulk Ge–Ga–Se glasses, but among like tellurides it did worse than assuming none. Other temperatures are unchecked, and many such glasses soften or crystallise below 600 K.", "at_300_k_w_per_m_k": 0.144, "along_x_y_and_z_at_300_k_w_per_m_k": [0.136, 0.159, 0.137], "by_temperature_w_per_m_k": {"100 K": 0.131, "150 K": 0.138, "200 K": 0.142, "250 K": 0.143, "300 K": 0.144, "400 K": 0.145, "500 K": 0.145, "600 K": 0.145}}, "run_times": ["r²SCAN+rVV10 relaxation, perturbation theory with a field and Allen–Feldman sums in our DFT code (100 atoms): 1,002 s on 16 vCPUs (AMD EPYC)."]}